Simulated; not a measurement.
{"material": "amorphous Fe₆₅Ni₁₉B₁₆", "nominal_atomic_percent": {"B": 16.0, "Fe": 65.0, "Ni": 19.0}, "how_its_cells_were_made": "The learned potential PET-OMat-S 1.0 cooled 4 melts of about 100 atoms (starting temperature 2600 to 3100 K) at 72 to 84 K/ps, with its pressure corrected to DFT's, to 45% of their starting temperature, and then to 300 K in a few ps. VASP, in r²SCAN at one k-point, with collinear spin from a ferromagnetic start, then relaxed each glass's atoms and volume at 0 K. So fast a quench leaves more disorder than a real glass has, and the composition may really crystallise or unmix.", "cell": "Number 1 of 4. One cell's values scatter about the glass's.", "atoms_in_the_cell": {"B": 16, "Fe": 65, "Ni": 19}, "structure": {"method": "A learned potential's quench, relaxed in r²SCAN by VASP.", "cubic_cell_side_angstrom": 10.225, "positions_angstrom": {"B": [[2.64, 8.41, 0.52], [2.33, 7.63, 5.57], [5.0, 10.09, 2.57], [4.18, 8.79, 3.29], [9.58, 7.74, 8.58], [2.27, 5.09, 10.2], [8.24, 8.64, 2.33], [5.31, 6.29, 1.49], [0.54, 6.66, 3.08], [9.67, 5.6, 5.76], [3.58, 0.1, 6.0], [0.83, 1.01, 6.96], [2.4, 1.83, 2.53], [9.54, 8.82, 5.34], [5.47, 2.71, 3.86], [4.52, 1.4, 9.07]], "Fe": [[2.99, 9.93, 1.88], [0.49, 7.13, 4.98], [9.09, 0.32, 9.57], [5.2, 0.1, 7.28], [6.08, 6.67, 5.39], [7.85, 2.09, 0.8], [2.88, 1.62, 0.38], [7.89, 3.66, 9.2], [9.56, 4.95, 3.68], [9.86, 9.54, 7.36], [0.87, 5.09, 1.68], [9.23, 8.37, 0.4], [2.15, 5.24, 8.1], [8.27, 6.24, 9.39], [6.31, 8.47, 3.25], [7.79, 4.93, 5.36], [9.08, 2.31, 3.2], [3.05, 1.34, 7.57], [1.32, 4.76, 5.74], [5.44, 4.36, 5.18], [1.16, 3.05, 7.48], [4.38, 5.03, 10.22], [4.65, 1.95, 5.69], [2.75, 3.69, 1.52], [3.26, 7.15, 9.21], [0.62, 3.73, 9.75], [1.07, 7.15, 7.27], [0.54, 2.16, 1.34], [3.04, 8.68, 7.35], [7.0, 7.45, 1.08], [4.68, 8.32, 1.18], [7.05, 3.59, 2.79], [3.13, 6.43, 1.49], [0.94, 9.96, 0.9], [1.11, 1.01, 8.99], [5.41, 2.9, 0.26], [1.05, 7.59, 1.35], [8.18, 9.96, 4.12], [5.46, 9.06, 9.22], [1.49, 9.58, 5.61], [6.81, 4.93, 0.75], [2.32, 5.49, 3.7], [4.53, 6.71, 3.52], [5.16, 0.53, 0.61], [7.29, 2.25, 4.82], [3.19, 3.31, 9.05], [4.65, 5.34, 7.78], [4.45, 1.89, 2.36], [8.37, 7.31, 4.21], [9.01, 6.48, 1.8], [3.26, 0.45, 4.04], [4.81, 4.47, 2.48], [10.15, 8.72, 3.18], [3.34, 3.73, 6.5], [1.08, 3.23, 3.54], [6.78, 1.21, 8.96], [5.38, 2.94, 7.84], [3.24, 9.84, 9.44], [5.68, 0.16, 4.64], [7.09, 8.74, 6.0], [6.73, 1.1, 2.68], [0.48, 6.21, 9.66], [9.69, 0.93, 5.38], [0.87, 0.66, 3.38], [7.57, 0.72, 6.64]], "Ni": [[9.03, 4.1, 1.2], [7.48, 3.17, 6.92], [5.31, 7.65, 7.35], [1.11, 8.62, 9.2], [6.94, 5.49, 7.53], [8.81, 7.17, 6.77], [4.22, 8.5, 5.27], [9.3, 2.02, 7.88], [9.08, 0.29, 1.87], [9.6, 4.81, 7.65], [6.78, 5.9, 3.08], [9.63, 3.31, 5.61], [2.35, 8.05, 3.58], [1.83, 1.94, 5.45], [3.38, 3.21, 4.04], [5.85, 6.7, 9.43], [7.18, 9.71, 0.75], [7.69, 8.65, 8.52], [3.58, 6.18, 5.89]]}}, "density": {"method": "The volume that VASP's r²SCAN gave after the learned potential's quench.", "known_error": "Against 31 measured amorphous metals it was 3% high on average, and its root-mean-square error in a change was 9%.", "g_per_cm3": 7.64}}